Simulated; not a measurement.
{"formula": "Nd2Zr2O7", "space_group": "Fd-3m", "property": "relaxed structure and ground state", "method": {"name": "r²SCAN+rVV10", "program": "our DFT code", "in_general": "The crystal is relaxed with density functional theory in our DFT code, a plane-wave PAW code, using r²SCAN+rVV10, with spin. That is r²SCAN, a meta-GGA functional, with the nonlocal rVV10 term for dispersion forces. DFT starts from a learned potential's guess (PET-MAD or PET-OMat) where that lies near the starting structure, and from the starting structure too where the guess goes far. A few collinear magnetic orders are tried wherever a moment survives, and the relaxation keeps the starting symmetry unless such an order lowers it. All this is at 0 K, for perfectly ordered crystals, without zero-point energy, spin–orbit coupling or a Hubbard U.", "caveats": ["Holding 4f in the core leaves false steps in formation energy. Beyond La's own error against measurement, our sesquioxides in plain r²SCAN are bound too weakly by 0.4 eV for each Pr, 0.25 for Nd and 0.1 for Sm, and too strongly by up to 0.1 for Tb to Er and 0.2 for Tm.", "The steps are smaller in alloys. The energy above competing phases mostly cancels these steps. A frozen 4f shell overstates the lanthanides' contraction. In our r²SCAN tests against measured cells, insulators' volumes were typically 2% too large with Pr or Nd and 1 to 2% too small with Dy to Tm, against 0.5% too large with Y, La or Lu.", "Our PAW files hold the 4f electrons of Nd in the core, as those of a trivalent ion, so its 4f moments and levels are left out unless a method treats that shell by name."]}, "notes": ["Nd is calculated as trivalent, with its 4f electrons held in the core, so their moment and levels are left out. Its PAW file is pslibrary's, regenerated by Quantum ESPRESSO 7.5's atomic code with an added f projector that was set by agreement with VASP.", "Holding 4f in the core leaves false steps in formation energy. Beyond La's own error against measurement, our sesquioxides in plain r²SCAN are bound too weakly by 0.4 eV for each Pr, 0.25 for Nd and 0.1 for Sm, and too strongly by up to 0.1 for Tb to Er and 0.2 for Tm. Gd's and Lu's, with 4f in the valence, are 0.15 and 0.2 too weak on that scale. The steps are smaller in alloys. The energy above competing phases mostly cancels these steps. A frozen 4f shell overstates the lanthanides' contraction. In our r²SCAN tests against measured cells, insulators' volumes were typically 2% too large with Pr or Nd and 1 to 2% too small with Dy to Tm, against 0.5% too large with Y, La or Lu."], "structure": {"origin_choice": 2, "cell": {"a": 10.681}, "sites": [["Nd", "16c", 0, 0, 0], ["Zr", "16d", 0.5, 0.5, 0.5], ["O", "8a", 0.125, 0.125, 0.125], ["O", "48f", 0.4153, 0.125, 0.125]], "relaxed_in": "r²SCAN+rVV10", "starting_structure": "a measured one from the Crystallography Open Database", "before_relaxation": {"space_group": "Fd-3m", "origin_choice": 2, "cell": {"a": 10.684}, "sites": [["Nd", "16c", 0, 0, 0], ["Zr", "16d", 0.5, 0.5, 0.5], ["O", "8a", 0.125, 0.125, 0.125], ["O", "48f", 0.4154, 0.125, 0.125]]}}, "values": {"volume_Å3_per_atom": 13.85, "density_g_per_cm3": 6.35, "formation_energy_eV_per_atom": -3.803, "band_gap_eV": 4.05, "least_direct_gap_eV": 4.06, "magnetic_order_without_4f_moments": "none"}, "measured": ["Measured at an unlisted temperature: a = 10.684 Å (Physica Status Solidi, Sectio B: Basic Research 101, 765, 1980; COD 1530978). The relaxed volume is 0.1% smaller. In the measured cell, the relaxed fractional coordinates put every atom within 0.01 Å of its measured place."], "notes_on_the_results": {"notes": ["Relaxed Nd₂Zr₂O₇: space group Fd-3m, 22 atoms in the primitive cell, 13.85 Å³ per atom, 6.35 g/cm³", "Neighbours: Nd has 8 O (2 at 2.31 and 6 at 2.59 Å). Zr has 6 O at 2.09 Å [ZrO₆ octahedron, angles 82 to 98°]. O1 has 4 Nd at 2.31 Å. O2 has 2 Zr at 2.09 Å (129° apart) and 2 Nd at 2.59 Å. The shortest Nd–Nd distance is 3.78 Å, Nd–Zr 3.78 Å and Zr–Zr 3.78 Å.", "Formation energy: −3.803 eV per atom, from double hcp Nd (space group P6_3/mmc), ω-Zr (space group P6/mmm, lower in r²SCAN+rVV10 than its usual form) and O₂ molecules.", "Magnetism: no moments survive from a start with parallel spins. Nd's 4f moment is left out, since its 4f electrons are held in the core.", "Band gap (r²SCAN+rVV10): 4.05 eV, indirect, from X to Γ. The least direct gap is 4.06 eV, at Γ."]}, "run_times": {"this_calculation": ["The learned potential PET-OMat, first guess at the structure, which DFT may not use (22 atoms): 9 s on 4 vCPUs (AMD EPYC).", "Our DFT code, r²SCAN+rVV10 single point, 2 runs (22 atoms): 15 s (3×3×3 k-mesh, spin-polarised) and 15 s (5×5×5 k-mesh) on 4 vCPUs (AMD EPYC).", "Our DFT code, r²SCAN+rVV10 relaxation (22 atoms, 3×3×3 k-mesh, 5 steps): 17 s on 4 vCPUs (AMD EPYC).", "Our DFT code, r²SCAN+rVV10 single point with band energies, 2 runs (22 atoms, 3×3×3 k-mesh): 11 s (bands at 5 k-points) and 15 s (bands at 20 k-points) on 4 vCPUs (AMD EPYC).", "Together these used 5.5 vCPU-minutes."]}}